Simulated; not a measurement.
{"formula": "Ba5Pd2Ga", "space_group": "I4/mcm", "property": "electric field gradients and quadrupole couplings", "method": {"name": "r²SCAN", "program": "our DFT code", "known_error": "In our tests on 74 crystals, none a known magnet or with a U, 83 quadrupole couplings lay typically 10% from the measured ones, but small ones can be far off, and in four salts with nearly degenerate d orbitals Fe's Mössbauer splittings were mostly 1.6 to 3 times too large."}, "notes": ["The gradients are for atoms at rest. Vzz is the tensor's principal value of largest size. A coupling is the size of eQVzz/h, for the isotope's tabulated quadrupole moment Q (Stone, IAEA, INDC(NDS)-0833, 2021). A site's number counts its element's sites in the structure's order.", "The gradient at Pd is what is left of large parts that cancel. In our repeats of gradients over 0.3 × 10²¹ V/m² that passed our other checks, our DFT code's and VASP's sizes differed by over a quarter at 3 of 36 sites of Pd and 12 of 55 of Pt.", "The gradients are those of the magnetic state, whose order, uneven filling of the orbitals or slight distortion can give a site a gradient or an asymmetry that the structure's symmetry forbids. Where it makes a site's atoms differ, the largest is given. An NQR line leaves out the hyperfine field of that order, which would split it."], "caution": "Some of these results are doubtful; see the notes after them.", "structure": {"cell": {"a": 8.598, "c": 15.98}, "sites": [["Ba", "4c", 0, 0, 0], ["Ba", "16l", 0.174, 0.674, 0.1385], ["Pd", "8h", 0.384, 0.884, 0], ["Ga", "4a", 0, 0, 0.25]], "relaxed_in": "r²SCAN", "starting_structure": "a guess, made by putting other elements into another crystal's structure, and relaxing or resizing it with learned potentials"}, "values": {"sites": {"Ba1": {"Vzz_1e21_V_per_m2": 1.9, "asymmetry": 0.0, "isotope": "137Ba", "quadrupole_coupling_size_MHz": 10.8, "highest_NQR_line_MHz": 5.42}, "Ba2": {"Vzz_1e21_V_per_m2": 2.4, "asymmetry": 0.96, "isotope": "137Ba", "quadrupole_coupling_size_MHz": 13.7, "highest_NQR_line_MHz": 7.82}, "Pd": {"Vzz_1e21_V_per_m2": -6.78, "asymmetry": 0.32, "isotope": "105Pd", "quadrupole_coupling_size_MHz": 108, "highest_NQR_line_MHz": 31.8}, "Ga": {"Vzz_1e21_V_per_m2": -1.06, "asymmetry": 0.0, "Vzz_axis": "along c (towards a neighbouring Ba)", "isotope": "69Ga", "quadrupole_coupling_size_MHz": 4.4, "highest_NQR_line_MHz": 2.2}}}, "ground_state": {"method": "r²SCAN", "program": "our DFT code", "energy_above_hull_meV_per_atom": 21, "magnetic_order": "ferromagnetic", "kind_of_order_is_decided_in_this_method": false}, "notes_on_the_results": {"notes": ["At Ga, a coarser mesh of k-points changes the gradient by 7%.", "By Löwdin's projections, Ga's p orbital along the axis of Vzz holds 0.82 electrons, and the two across it 0.78 each on average. These counts move charge from anions to cations, so they compare only between sites with like neighbours, and to about 0.03 electron. In our tests an imbalance of under 0.2 electron followed the gradient poorly.", "At Ba1, Ba2 and Pd, a coarser mesh of k-points may change the gradient by up to a quarter, or by 0.04 × 10²¹ V/m² where it is small.", "Where the asymmetry is near 1, Vzz's sign and axis say little.", "The remaining notes are on the crystal's structure and ground state.", "The magnetic order is undecided, since a rougher run with opposed spins, which are slight within the atomic spheres, ended near or below parallel spins and wasn't followed up. DFT often gives a metal weak moments that the real one lacks, so this one's may not be real."]}, "run_times": {"this_property": ["Our DFT code, r²SCAN single point with electric field gradients, 2 runs (16 atoms, spin-polarised): 32 s (144 k-points) and 58 s (392 k-points) on 16 vCPUs (AMD EPYC).", "Our DFT code, r²SCAN single point (16 atoms, 144 k-points, spin-polarised): 89 s on 16 vCPUs (Intel Xeon).", "Together these used 48 vCPU-minutes."]}}